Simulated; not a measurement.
{"formula": "La3Zn2In", "space_group": "Cmmm", "property": "plasma frequency and Fermi velocity", "method": {"name": "r²SCAN", "program": "The DFT code and BoltzTraP2 26.3.1", "known_error": "In our tests on 28 metals, its plasma frequencies missed the measured ones by 13% in the median and were mostly too high, most of all in the magnets Fe and FeSn, at 1.7 and 2.6 times the measured."}, "notes": ["BoltzTraP2 interpolated the bands from 1398 irreducible k-points. The sums over the Fermi surface are at 300 K, without spin–orbit coupling. The plasma frequency is Drude's, unscreened. All electrons are taken to have one mean free path λ, which isn't calculated. Correlations that make electrons heavier are left out."], "caution": "The crystal's structure or ground state is in some doubt; see the notes after the results.", "values": {"plasma_frequency_eV": 3.32, "rms_fermi_velocity_1e5_m_per_s": 3.2, "resistivity_times_mean_free_path_1e-16_ohm_m2": 17.9, "lowest_plasma_frequency_eV": 3.01, "highest_plasma_frequency_eV": 3.69, "resistivity_times_mean_free_path_along_best_axis_1e-16_ohm_m2": 13.8, "resistivity_times_mean_free_path_along_worst_axis_1e-16_ohm_m2": 23.9}, "structure": {"cell": {"a": 5.431, "b": 16.292, "c": 3.817}, "sites": [["La", "2a", 0, 0, 0], ["La", "4i", 0, 0.3243, 0], ["Zn", "4j", 0, 0.164, 0.5], ["In", "2c", 0.5, 0, 0.5]], "relaxed_in": "r²SCAN", "starting_structure": "a calculated one from the Alexandria database"}, "ground_state": {"method": "r²SCAN", "program": "dft", "energy_above_hull_meV_per_atom": 35, "magnetic_order": "none"}, "notes_on_the_results": {"notes": ["The plasma frequency is 3.69 eV along a, 3.21 along c and 3.01 along b, with a root mean square of 3.32. On their own k-mesh, these sums have 1.16 states per eV and atom at the Fermi level.", "The resistivity times λ is 13.8 × 10⁻¹⁶ Ω m² along a, 18.7 along c and 23.9 along b, with a harmonic mean of 17.9.", "The remaining notes are on the crystal's structure and ground state.", "Another structure of this formula, one from Alexandria in space group P4/mmm, lies 15 meV per atom below the crystal."]}, "run_times": {"this_property": ["r²SCAN single point with band energies (6 atoms, 280 k-points, bands at 85 k-points): 18 s on 4 vCPUs (Intel Xeon).", "r²SCAN single point with band energies, 6 runs (6 atoms, 280 k-points): from 9 s (bands at 204 k-points) to 28 s (bands at 1,398 k-points) on 16 vCPUs (Intel Xeon), summing to 96 s.", "BoltzTraP2, band interpolation and Boltzmann transport, 4 runs (6 atoms, 7 bands): from 5 s (85 irreducible k-points) to 14 s (1,398 irreducible k-points) on 4 vCPUs (Intel Xeon), summing to 31 s.", "Together these used 29 vCPU-minutes."]}}